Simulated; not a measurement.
{"formula": "Sc2Mn4Zn3C3", "space_group": "C2/c", "property": "electric field gradients and quadrupole couplings", "method": {"name": "r²SCAN", "program": "dft", "known_error": "In our tests on 74 crystals, none a known magnet or with a U, 83 quadrupole couplings lay typically 10% from the measured ones, but small ones can be far off, and in four salts with nearly degenerate d orbitals Fe's Mössbauer splittings were mostly 1.6 to 3 times too large."}, "notes": ["The gradients are for atoms at rest. Vzz is the tensor's principal value of largest size. A coupling is the size of eQVzz/h, for the isotope's tabulated quadrupole moment Q (Stone, IAEA, INDC(NDS)-0833, 2021). A site's number counts its element's sites in the structure's order.", "The gradients are those of the magnetic state, whose order, uneven filling of the orbitals or slight distortion can give a site a gradient or an asymmetry that the structure's symmetry forbids. Where it makes a site's atoms differ, the largest is given. An NQR line leaves out the hyperfine field of that order, which would split it.", "The remaining notes are on the crystal's structure and ground state.", "r²SCAN can give a metal moments that are too large, or that the real one lacks, and can choose the wrong order."], "caution": "Some of these results are doubtful; see the notes after them.", "structure": {"cell": {"a": 8.944, "b": 5.166, "c": 13.119, "beta": 103.59}, "sites": [["Sc", "8f", 0.0418, 0.0814, 0.8861], ["Mn", "8f", 0.1086, 0.4065, 0.075], ["Mn", "8f", 0.2298, 0.4209, 0.425], ["Zn", "4e", 0, 0.43, 0.25], ["Zn", "8f", 0.2437, 0.1581, 0.2511], ["C", "4c", 0.25, 0.25, 0], ["C", "8f", 0.0881, 0.2643, 0.4998]], "relaxed_in": "r²SCAN", "starting_structure": "a calculated one from the Open Quantum Materials Database"}, "values": {"sites": {"Sc": {"Vzz_1e21_V_per_m2": -1.12, "asymmetry": 0.51, "Vzz_axis": "at 15° to its shortest bond (to C)", "isotope": "45Sc", "quadrupole_coupling_size_MHz": 5.97, "highest_NQR_line_MHz": 1.24}, "Mn1": {"Vzz_1e21_V_per_m2": -1.65, "asymmetry": 0.32, "isotope": "55Mn", "quadrupole_coupling_size_MHz": 13.2, "highest_NQR_line_MHz": 3.87}, "Mn2": {"Vzz_1e21_V_per_m2": -1.56, "asymmetry": 0.22, "isotope": "55Mn", "quadrupole_coupling_size_MHz": 12.5, "highest_NQR_line_MHz": 3.71}, "Zn1": {"Vzz_1e21_V_per_m2": -2.77, "asymmetry": 0.97, "isotope": "67Zn", "quadrupole_coupling_size_MHz": 8.16, "highest_NQR_line_MHz": 2.17}, "Zn2": {"Vzz_1e21_V_per_m2": -3.46, "asymmetry": 0.78, "isotope": "67Zn", "quadrupole_coupling_size_MHz": 10.2, "highest_NQR_line_MHz": 2.8}, "C1": {"Vzz_1e21_V_per_m2": 0.4, "asymmetry": 0.84}, "C2": {"Vzz_1e21_V_per_m2": 0.59, "asymmetry": 0.07}}}, "ground_state": {"method": "r²SCAN", "program": "dft", "energy_above_hull_meV_per_atom": 0, "magnetic_order": "antiferromagnetic"}, "notes_on_the_results": {"notes": ["At Mn1, Mn2, Zn1, Zn2, C1 and C2, a coarser mesh of k-points may change the gradient by up to a quarter, or by 0.04 × 10²¹ V/m² where it is small.", "Where the asymmetry is near 1, Vzz's sign and axis say little."]}, "run_times": {"this_property": ["r²SCAN single point with electric field gradients, 2 runs (24 atoms, spin-polarised): 2.1 min (300 k-points) and 4.4 min (735 k-points) on 16 vCPUs (AMD EPYC)."]}}